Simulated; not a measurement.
{"formula": "Li3MnO4", "space_group": "Pmn2_1", "property": "electric field gradients and quadrupole couplings", "method": {"name": "r²SCAN+U (U = 1.7 eV on Mn)", "program": "dft", "known_error": "In our tests on 74 crystals, none a known magnet or with a U, 83 quadrupole couplings lay typically 10% from the measured ones, but small ones can be far off, and in four salts with nearly degenerate d orbitals Fe's Mössbauer splittings were mostly 1.6 to 3 times too large."}, "notes": ["The gradients are for atoms at rest. Vzz is the tensor's principal value of largest size. A coupling is the size of eQVzz/h, for the isotope's tabulated quadrupole moment Q (Stone, IAEA, INDC(NDS)-0833, 2021). A site's number counts its element's sites in the structure's order.", "The gradients are those of the magnetic state, whose order, uneven filling of the orbitals or slight distortion can give a site a gradient or an asymmetry that the structure's symmetry forbids. Where it makes a site's atoms differ, the largest is given. An NQR line leaves out the hyperfine field of that order, which would split it.", "The remaining notes are on the crystal's structure and ground state.", "In our tests on oxides, the gap in r²SCAN with a U missed measured ones by 0.5 eV on average, and was about as often too wide as too narrow.", "r²SCAN+U can choose the wrong magnetic order, or give one to a crystal that really has none."], "caution": "Some of these results are doubtful; see the notes after them.", "values": {"sites": {"Li1": {"Vzz_1e21_V_per_m2": 0.063, "asymmetry": 0.94, "isotope": "7Li", "quadrupole_coupling_size_MHz": 0.061, "highest_NQR_line_MHz": 0.035}, "Li2": {"Vzz_1e21_V_per_m2": -0.043, "asymmetry": 0.28, "isotope": "7Li", "quadrupole_coupling_size_MHz": 0.041, "highest_NQR_line_MHz": 0.021}, "Mn": {"Vzz_1e21_V_per_m2": 0.32, "asymmetry": 0.02, "Vzz_axis": "at 50° to its shortest bond (to O)", "isotope": "55Mn", "quadrupole_coupling_size_MHz": 2.56, "highest_NQR_line_MHz": 0.769}, "O1": {"Vzz_1e21_V_per_m2": 8.25, "asymmetry": 0.04, "isotope": "17O", "quadrupole_coupling_size_MHz": 5.1, "highest_NQR_line_MHz": 1.53}, "O2": {"Vzz_1e21_V_per_m2": 8.8, "asymmetry": 0.09, "isotope": "17O", "quadrupole_coupling_size_MHz": 5.45, "highest_NQR_line_MHz": 1.63}, "O3": {"Vzz_1e21_V_per_m2": 8.28, "asymmetry": 0.05, "isotope": "17O", "quadrupole_coupling_size_MHz": 5.13, "highest_NQR_line_MHz": 1.54}}}, "structure": {"cell": {"a": 6.254, "b": 5.373, "c": 4.915}, "sites": [["Li", "2a", 0, 0.162, 0], ["Li", "4b", 0.2476, 0.3296, 0.4992], ["Mn", "2a", 0, 0.8282, 0.4915], ["O", "2a", 0, 0.1277, 0.5982], ["O", "2a", 0, 0.8239, 0.1471], ["O", "4b", 0.223, 0.6795, 0.6006]], "relaxed_in": "r²SCAN+U (U = 1.7 eV on Mn)", "starting_structure": "a calculated one from the Materials Cloud three-dimensional crystals database, as copied in the data set Massive Atomic Diversity"}, "ground_state": {"method": "r²SCAN+U", "program": "dft", "energy_above_hull_meV_per_atom": 60, "magnetic_order": "ferromagnetic", "kind_of_order_is_decided_in_this_method": false}, "notes_on_the_results": {"notes": ["Among the atoms of Mn, Vzz lies along 2 different directions.", "By Löwdin's projections, Mn's d orbitals hold 5.07 electrons, and dxy + dx²−y² − (dxz + dyz)/2 − dz² is 0.00, with z along the axis of Vzz. These counts move charge from anions to cations, so they compare only between sites with like neighbours, and to about 0.03 electron. A positive imbalance makes Vzz more positive, but uneven p orbitals, which aren't counted, often outweigh it.", "Where the asymmetry is near 1, Vzz's sign and axis say little.", "The remaining notes are on the crystal's structure and ground state.", "The magnetic order is undecided, since the lowest states are too close to rank with confidence.", "The gap depends on the order: in r²SCAN+U and on the same k-points, another state, with opposed spins and no net moment, has a gap that is 0.32 eV wider.", "The electrons with a U may settle in several states, and this is the lowest that a search found in this cell."]}, "run_times": {"this_property": ["r²SCAN+U single point with electric field gradients (16 atoms, 240 k-points, spin-polarised): 20 s on 16 vCPUs (AMD EPYC).", "r²SCAN+U single point (16 atoms, 240 k-points, spin-polarised): 38 s on 16 vCPUs (AMD EPYC).", "Together these used 15 vCPU-minutes."]}}